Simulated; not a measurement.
{"material": "amorphous Si₈₇Ca₁₃ oxide", "nominal_atomic_percent": {"Ca": 4.53, "O": 65.16, "Si": 30.31}, "how_its_cells_were_made": "The learned potential PET-MAD-S 1.6 cooled 6 melts of about 100 atoms (starting temperature 4000 to 4400 K) at 88 to 98 K/ps, with its pressure corrected to DFT's, to 45% of their starting temperature, and then to 300 K in a few ps. VASP, in r²SCAN+rVV10 without spin, then relaxed each glass's atoms and volume at 0 K. Springs kept the hot anions from pairing. So fast a quench leaves more disorder than a real glass has, and the composition may really crystallise or unmix.", "cell": "Number 3 of 6. One cell's values scatter about the glass's.", "atoms_in_the_cell": {"Ca": 5, "O": 65, "Si": 30}, "structure": {"method": "A learned potential's quench, last relaxed in r²SCAN+rVV10 by our DFT code.", "cubic_cell_side_angstrom": 11.371, "positions_angstrom": {"Ca": [[3.72, 7.57, 5.91], [1.22, 0.27, 1.05], [3.57, 10.75, 10.16], [5.17, 7.11, 2.2], [11.0, 6.72, 0.2]], "O": [[3.73, 10.9, 3.58], [11.11, 1.61, 10.54], [9.39, 8.59, 0.17], [7.56, 8.86, 9.47], [2.72, 7.76, 8.23], [1.89, 6.22, 4.9], [0.6, 0.57, 8.21], [9.96, 9.3, 2.74], [3.4, 4.54, 3.7], [6.03, 4.73, 3.73], [10.27, 3.43, 6.1], [0.51, 6.87, 9.52], [6.83, 5.38, 8.87], [8.09, 6.2, 3.99], [6.47, 1.39, 6.91], [2.62, 4.43, 10.84], [10.82, 10.54, 5.11], [10.31, 11.06, 0.79], [0.44, 8.24, 4.26], [6.83, 2.22, 9.37], [1.02, 8.28, 0.87], [4.97, 4.75, 0.74], [7.94, 10.33, 1.41], [10.98, 1.67, 4.27], [3.4, 11.05, 0.97], [8.67, 6.52, 10.27], [8.59, 1.27, 10.98], [6.68, 2.67, 0.64], [8.4, 3.96, 10.56], [5.53, 9.75, 2.02], [0.52, 9.25, 8.21], [10.14, 10.75, 9.61], [0.74, 10.8, 3.17], [4.89, 4.31, 7.52], [3.15, 6.51, 0.98], [0.56, 7.17, 6.82], [3.34, 8.66, 2.06], [4.47, 11.26, 5.98], [11.33, 3.12, 8.43], [5.13, 11.26, 8.57], [1.75, 2.39, 1.01], [10.54, 6.09, 4.82], [6.86, 8.12, 0.46], [4.18, 2.39, 11.28], [6.73, 5.62, 6.22], [4.89, 2.73, 2.5], [1.93, 0.55, 5.23], [5.54, 7.14, 4.39], [5.1, 8.97, 9.07], [10.01, 6.16, 2.11], [4.38, 6.28, 10.03], [3.89, 1.93, 7.44], [9.66, 3.99, 3.65], [6.08, 10.53, 10.86], [4.79, 2.93, 5.21], [1.35, 10.68, 10.33], [4.98, 6.93, 7.74], [2.14, 2.15, 9.71], [7.56, 11.12, 8.61], [9.27, 4.69, 8.23], [2.65, 4.04, 6.2], [8.94, 2.01, 7.88], [2.71, 9.36, 5.49], [3.33, 8.47, 10.67], [0.85, 3.87, 4.28]], "Si": [[4.1, 7.68, 9.17], [1.04, 7.7, 8.3], [2.56, 8.06, 0.7], [10.75, 3.26, 4.58], [0.34, 10.56, 9.1], [4.99, 0.75, 7.21], [7.49, 1.31, 8.17], [5.17, 3.1, 0.96], [6.63, 5.98, 4.64], [2.58, 2.82, 11.14], [2.17, 4.62, 4.76], [4.04, 3.3, 6.62], [7.63, 2.54, 10.73], [9.93, 3.31, 7.65], [3.75, 5.47, 11.25], [9.45, 9.78, 1.3], [6.37, 10.1, 9.24], [5.86, 5.6, 7.6], [9.97, 0.5, 10.75], [6.57, 9.75, 0.81], [3.94, 10.2, 2.17], [9.58, 5.65, 3.53], [8.1, 7.99, 10.68], [0.65, 1.87, 9.18], [0.47, 0.35, 4.57], [4.8, 3.69, 3.79], [11.14, 9.59, 3.8], [3.17, 10.8, 5.11], [8.31, 5.13, 9.44], [0.44, 6.96, 5.24]]}}, "density": {"method": "The volume that VASP's r²SCAN+rVV10 gave after the learned potential's quench.", "known_error": "It was 4% from the measured density (root mean square) in 45 oxide glasses and dense films.", "g_per_cm3": 2.35}, "thermal_conductivity": {"method": "Calculated by the harmonic theory of Allen and Feldman, in r²SCAN+rVV10 without spin, by our plane-wave PAW DFT code. That relaxed the cell's atoms again at its volume, to 0.003 eV/Å, and found its force constants by perturbation theory, at 500 eV and Γ. They were interpolated to 4×4×4 wavevectors, with the long-ranged forces of the Born charges. A mode's diffusivity sums its couplings to the others by the heat flux, and we gave that sum's delta function a Gaussian's standard deviation of 1.5 meV, which is four spacings of the lower half of the modes. The modes have Bose–Einstein statistics, and the structure is frozen at every temperature. Anharmonicity, the long free paths of sound waves, any electrons' heat and a film's interfaces are left out.", "known_error": "It usually reads low, and it failed its check on films. For about 55 bulk oxide glasses at room temperature, it gave a median 0.8 of the measured value, and 0.65 to 1.1 for eight in ten. About a quarter of those were measured as diffusivities, which we multiplied by our own heat capacities. For 19 oxide and nitride films the median was 0.8 too, but that range was 0.5 to 1.6, and it predicted the changes between one laboratory's films no better than assuming none. In–Zn and In–Ga–Zn oxides read 0.45 to 0.75, and no oxide of Hf or Zr could be checked. Other temperatures are nearly unchecked, and the cold values can be much lower still, as Si₃N₄'s was at 100 K.", "at_300_k_w_per_m_k": 0.885, "along_x_y_and_z_at_300_k_w_per_m_k": [0.917, 0.916, 0.822], "by_temperature_w_per_m_k": {"100 K": 0.452, "150 K": 0.619, "200 K": 0.736, "250 K": 0.821, "300 K": 0.885, "400 K": 0.974, "500 K": 1.03, "600 K": 1.07}}, "dielectric_response": {"method": "Perturbation theory in r²SCAN+rVV10 by our DFT code, on a shifted 2×2×2 mesh, with the ions' part from the harmonic modes at Γ. One soft mode can dominate that part in a cell.", "known_error": "These weren't themselves checked against measurements. In 356 oxide cells both constants were a median 2% above those of a method in VASP, whose static constant erred by about 25% against measured oxides. That one was 1.6 to 1.8 times too high for five of nine films with much La or Zr, and only 0.4 to 0.6 of the four highest measured constants, those of Nb₂O₅, SrTa₂O₆, LaLuO₃ and a bismuth borate.", "electronic_dielectric_constant": 2.26, "static_dielectric_constant": 5.05, "mean_born_charges_e": {"Ca": 2.29, "O": -1.64, "Si": 3.17}}, "run_times": ["r²SCAN+rVV10 relaxation, perturbation theory with a field and Allen–Feldman sums in our DFT code (100 atoms): 589 s on 16 vCPUs (Intel Xeon)."]}